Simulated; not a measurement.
{"formula": "TiTa4Nb5", "space_group": "P4/mmm", "property": "magnetic ground state among collinear orders", "method": {"name": "r²SCAN", "program": "dft", "known_error": "On metals with no moment on V to Ni or in an f shell in our tests, it told rightly whether a magnet has a net moment or is an antiferromagnet in 4 of 7, gave moments to 7 of 18 that have no magnetic order, and made weak magnets' moments several times too large. Its competing phases and elements may have used any of our builds. Put on one zero, their energies agreed within 0.13 meV per atom in nine of ten, but about one magnetic run in fifty ended in another state."}, "notes": ["The moments are spins alone, and a site's is that within a sphere whose radius is about 0.4 of its atom's shortest bond.", "A label such as Ta1 counts that element's sites, in the structure's order.", "The values with spin–orbit coupling rest on a further run, with no atom moved and the spins started along c. All the others leave it out.", "r²SCAN can give a metal moments that are too large, or that the real one lacks, and can choose the wrong order."], "caution": "Some of these results are doubtful; see the notes after them.", "structure": {"cell": {"a": 3.309, "c": 16.41}, "sites": [["Ti", "1a", 0, 0, 0], ["Ta", "2g", 0, 0, 0.1988], ["Ta", "2g", 0, 0, 0.4001], ["Nb", "1d", 0.5, 0.5, 0.5], ["Nb", "2h", 0.5, 0.5, 0.1005], ["Nb", "2h", 0.5, 0.5, 0.2987]], "relaxed_in": "r²SCAN", "starting_structure": "a calculated one from the Alexandria database"}, "values": {"magnetic_order": "antiferromagnetic", "kind_of_order_is_decided_in_this_method": true, "net_moment_μB_per_formula_unit": 0.0, "site_moments_μB": {"Ti": [0.86, -0.86], "Ta1": [0.07, -0.07]}, "with_spin_orbit": {"sizes_of_spin_moments_μB": {"Ti": 0.94}}, "without_it_on_the_same_k_points": {"sizes_of_spin_moments_μB": {"Ti": 0.96}}, "list_of_orders": [{"order": "the ground state's order (spins opposed in all of the Ti–Ti pairs at 3.30 Å, none at 4.67 Å and none at 16.46 Å)", "energy_meV_per_magnetic_atom": -33}, {"order": "spins opposed in all of the Ti–Ti pairs at 3.30 Å, none at 4.67 Å and all at 16.46 Å", "energy_meV_per_magnetic_atom": -30}, {"order": "parallel spins (0.4 μB on Ti)", "energy_meV_per_magnetic_atom": 0}, {"order": "spins opposed in half of the Ti–Ti pairs at 3.30 Å, half at 4.67 Å and none at 16.46 Å (0.5 μB on Ti)", "energy_meV_per_magnetic_atom": 2.5}]}, "ground_state": {"method": "r²SCAN", "program": "dft", "energy_above_hull_meV_per_atom": 28}, "notes_on_the_results": {"notes": ["By their coarse meshes of k-points, the list's energies can be several meV off.", "Spins are opposed in all of the Ti–Ti pairs at 3.31 Å and in none at 4.68 Å. The spins form alternating (110) layers, 2.3 Å apart.", "This is the lowest state found from nine collinear starts. The list's distances and energies, per Ti, are from rougher runs with fewer k-points, on the structure relaxed from parallel spins. With the two compared states relaxed and with the full k-points, this state lies 43 meV per Ti below parallel spins. The list leaves out further states, from +3.1 up."]}}